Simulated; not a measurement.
{"formula": "Sc2AlF9", "space_group": "P-3m1", "property": "spin–orbit splittings at the band edges", "method": {"name": "r²SCAN with spin–orbit coupling", "program": "dft", "known_error": "In our tests on 11 semiconductors with no atom heavier than tellurium, r²SCAN's split-off energies were typically 5% under the measured ones (in Carrier and Wei, arXiv:cond-mat/0403409), while its gaps are usually too narrow, and its spin splittings have had only one test against measurement (Sakano et al., arXiv:1205.3005)."}, "notes": ["The bands, and so the gap, were made self-consistent with spin–orbit coupling, with no atom moved.", "The crystal has an inversion, which with time reversal keeps every level twofold, so no band's spins are split.", "The remaining notes are on the crystal's structure and ground state.", "The gap of a halide in r²SCAN is typically 25 to 35% too narrow, by our tests."], "structure": {"cell": {"a": 5.486, "c": 6.748}, "sites": [["Sc", "2d", "1/3", "2/3", 0.3188], ["Al", "1a", 0, 0, 0], ["F", "3f", 0.5, 0, 0.5], ["F", "6i", 0.1561, 0.8439, 0.1531]], "relaxed_in": "r²SCAN", "starting_structure": "a calculated one, made by putting other elements into a structure from the Materials Project or the Crystallography Open Database and relaxing it with the learned potential PET-OMat"}, "values": {"r²SCAN_gap_without_the_coupling_eV": 7.14, "r²SCAN_gap_with_the_coupling_eV": 7.12, "valence_top_at": "A", "conduction_bottom_at": "Γ", "valence_spin_splitting_meV": 0, "valence_spin_splitting_coefficient_α_eV_Å": 0, "conduction_spin_splitting_meV": 0, "conduction_spin_splitting_coefficient_α_eV_Å": 0}, "ground_state": {"method": "r²SCAN", "program": "dft", "energy_above_hull_meV_per_atom": 6, "magnetic_order": "none"}, "notes_on_the_results": {"notes": ["Without the coupling, the valence edge at A has three levels within 2.7 meV. With it, the second pair of levels there lies 1.7 meV lower than the first, and the third 34 meV lower. The closest fit to one threefold level has a split-off energy of 33 meV. That doesn't count as a value, since unrelated levels can fit so small an energy by chance.", "Without the coupling, the conduction edge at Γ has three levels within 9.9 meV. With it, the second pair of levels there lies 7.7 meV higher than the first, and the third 28 meV higher. The closest fit to one threefold level has a split-off energy of 23 meV, with the reverse of the coupling's sign in p orbitals. That doesn't count as a value, since unrelated levels can fit so small an energy by chance."]}, "run_times": {"this_property": ["r²SCAN+SOC single point with band energies (12 atoms, 72 k-points, with a search for the band edges over many further k-points): 7 s on 16 vCPUs (AMD EPYC)."]}}